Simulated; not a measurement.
{"formula": "LiSr3IrO6", "space_group": "C2/c", "property": "band gap and magnetic moments under pressure", "method": {"name": "r²SCAN, from cells of slightly less and more volume with the shape and atoms relaxed, at 0 K", "program": "dft", "known_error": "In our tests of r²SCAN on nine mostly stiff crystals without moments, the gap's dE/d ln V was on average 1.0 eV from the measured one and its dE/dP 7 meV per GPa, though a soft crystal's error per GPa can be many times that, and those tests say nothing of a magnet's slopes."}, "notes": ["The slopes leave out spin–orbit coupling, which can change them.", "The remaining notes are on the crystal's structure and ground state.", "The magnetic orders were compared without spin–orbit coupling, which is strong on Ir, and can change which is lowest.", "r²SCAN can choose the wrong magnetic order, or give one to a crystal that really has none."], "caution": "Some of these results are doubtful; see the notes after them.", "structure": {"cell": {"a": 9.163, "b": 9.646, "c": 6.757, "beta": 92.5}, "sites": [["Li", "4e", 0, 0.7391, 0.25], ["Sr", "4e", 0, 0.3924, 0.25], ["Sr", "8f", 0.1842, 0.0713, 0.3934], ["Ir", "4c", 0.25, 0.25, 0], ["O", "8f", 0.0721, 0.1524, 0.0553], ["O", "8f", 0.1297, 0.4138, 0.9137], ["O", "8f", 0.2264, 0.1843, 0.7184]], "relaxed_in": "r²SCAN", "starting_structure": "a calculated one from the Materials Project"}, "values": {"gap_slope_with_pressure_meV_per_GPa": -6.5, "gap_slope_with_log_volume_eV": 0.69, "least_direct_gap_slope_with_log_volume_eV": 0.53, "log_moment_slope_with_log_volume": 0.25, "hydrostatic_bulk_modulus_GPa": 105}, "ground_state": {"method": "r²SCAN", "program": "dft", "energy_above_hull_meV_per_atom": 0, "band_gap_eV": 0.37, "band_gap_with_spin_orbit_eV": 0.41, "magnetic_order": "antiferromagnetic"}, "notes_on_the_results": {"notes": ["With 1% less and more volume (steps of 0.01 in ln V), and the shape and atoms relaxed, in the same magnetic order, the pressure changes by +1.07 and −1.03 GPa, which is a bulk modulus of 105 GPa. Each 1% of volume changes a by 0.38%, b by 0.30% and c by 0.32%, and the angles too.", "The r²SCAN gap changes by −7 meV when squeezed and by +6 meV when stretched, so dE/d ln V is 0.69 eV and dE/dP is −6.5 meV per GPa.", "The least direct gap changes by −6 meV when squeezed and by +5 meV when stretched, so its dE/d ln V is 0.53 eV and its dE/dP is −5.1 meV per GPa.", "The integral of the spin density's size, which is 0.18 μB per atom, changes by −0.25% when squeezed and by +0.24% when stretched, so d ln m/d ln V is 0.25.", "A slope of under 1 eV in the volume is within the method's error, so even its sign is unsure.", "The remaining notes are on the crystal's structure and ground state.", "The crystal's relaxation began in space group R-3c with 22 atoms in the primitive cell, and didn't keep that symmetry.", "Against the structure on which the magnetic orders were first compared, the lowest one's relaxation strains the crystal by up to 1.3% and shifts atoms by up to 0.11 Å.", "The ground state's band edges weren't searched for again with spin–orbit coupling, so its gap with that may be too wide.", "Without a U, the gap in r²SCAN of a compound with moments on an open d shell can be several times too narrow.", "By the formula's charges, its Ir has four 5d electrons, and in an octahedron spin–orbit coupling usually leaves such an ion with no moment (J = 0). So the real crystal may well have no moments on Ir, and no order of them. In our tests K₂OsBr₆ and Ba₂YIrO₆ kept their moments even with the coupling, though both are really non-magnetic (Warzanowski et al., doi:10.1103/PhysRevB.108.125120, 2023; and Hammerath et al., arXiv:1707.06027, 2017)."]}, "run_times": {"this_property": ["r²SCAN relaxation in a fixed cell, 7 runs (44 atoms, 72 k-points, spin-polarised): from 48 s (1 step) to 2.5 min (7 steps) on 16 vCPUs (AMD EPYC), summing to 11 min.", "r²SCAN single point with band energies, 3 runs (44 atoms, 72 k-points, spin-polarised): from 84 s (bands at 40 k-points) to 97 s (bands at 73 k-points) on 16 vCPUs (AMD EPYC), summing to 4.4 min.", "Together these used 4.1 vCPU-hours."]}}